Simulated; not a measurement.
{"formula": "MnFe14Ga", "space_group": "Cmmm", "property": "surface energy and work function", "of": {"face": "(1 1 0)", "terminations": ["4 Fe, with MnFe3 at 1.18 Å beneath it as cut", "Fe3Ga, with 4 Fe at 1.18 Å beneath it as cut"]}, "method": {"name": "r²SCAN on a slab", "program": "dft", "known_error": "In our r²SCAN tests on four faces of Fe and Ni, work functions were 0.25 to 1.0 eV too low, and Fe's mean surface energy matched measurement; other magnets' are untested."}, "notes": ["The slab was started in the crystal's magnetic order, and no other was tried at the face.", "The surface stress is rough: in our test on one face of a metal, it went from 0.8 to 1.9 N/m with the mesh and the thickness.", "The moments are sizes, for each element's outermost atoms, however deep those lie. Each is within a sphere whose radius is about 0.4 of its atom's shortest bond, so a change in that bond at the face changes the value by that alone.", "The cut breaks 61.7 Fe–Fe (2.44 to 2.92 Å), 12.3 Fe–Ga (2.50 to 2.87 Å), 2.5 Mn–Fe (2.50 Å) and 2.5 Mn–Ga (2.89 Å) bonds per nm², for the two new faces together.", "The slab's two sides differ, so its energy and stress are their means, and any pair of numbers is in the order of the terminations.", "The slab is bare and stoichiometric. A learned potential (PET-OMat) chose its cut and starting positions, from which r²SCAN relaxed it, with its middle held. A reconstruction may have been missed, and no other thickness was tried.", "The remaining notes are on the crystal's structure and ground state.", "r²SCAN puts the magnetic metals Cr, Fe and Co too low in energy beside many of their compounds, so one that has been made can seem unstable, most of all where that element is among its competing phases.", "r²SCAN can give a metal moments that are too large, or that the real one lacks, and can choose the wrong order."], "values": {"mean_surface_energy_J_per_m2": 2.39, "work_function_eV": [4.01, 4.16], "mean_tensile_surface_stress_averaged_over_directions_N_per_m": 1.7, "outer_atoms_move_out_from_slab_middle_A": [{"Fe": -0.07}, {"Fe": -0.06, "Ga": -0.05}], "moment_within_spheres_of_topmost_atoms_μB": [{"Fe": 3.04, "Mn": 3.51}, {"Fe": 3.03, "Mn": 3.18}], "their_moment_within_spheres_in_the_crystal_μB": [{"Fe": 2.78, "Mn": 3.17}, {"Fe": 2.74, "Mn": 3.17}]}, "structure": {"cell": {"a": 5.783, "b": 8.156, "c": 8.11}, "sites": [["Mn", "2a", 0, 0, 0], ["Fe", "2c", 0.5, 0, 0.5], ["Fe", "2d", 0, 0, 0.5], ["Fe", "4e", 0.25, 0.25, 0], ["Fe", "4f", 0.25, 0.25, 0.5], ["Fe", "8n", 0, 0.2484, 0.2476], ["Fe", "8o", 0.2501, 0, 0.2579], ["Ga", "2b", 0.5, 0, 0]], "relaxed_in": "r²SCAN", "starting_structure": "a calculated one from the Alexandria database", "slab": {"atoms": 48, "thickness_A": 14.2, "surface_cell": {"a": 5.0, "b": 8.11, "gamma": 90.0}}}, "ground_state": {"method": "r²SCAN", "program": "dft", "energy_above_hull_meV_per_atom": 37, "magnetic_order": "ferromagnetic"}, "run_times": {"this_property": ["The learned potential PET-OMat, first guess at the structure, which DFT may not use (16 atoms): 11 s on 4 vCPUs (Intel Xeon).", "The learned potential PET-OMat, screening and relaxations of candidate slabs, 3 runs (at most 96 atoms): from 56 s (1 face) to 85 s (12 faces) on 16 vCPUs (AMD EPYC), summing to 3.7 min.", "r²SCAN relaxation in a fixed cell (32 atoms, 64 k-points, spin-polarised, cell with vacuum, 5 steps): 8 s on one H100 GPU.", "r²SCAN relaxation in a fixed cell, 2 runs (48 atoms, spin-polarised, cell with vacuum, 6 steps): 4.2 min (35 k-points) and 11 min (40 k-points) on 16 vCPUs (Intel Xeon).", "r²SCAN single point (32 atoms, 121 k-points, spin-polarised, cell with vacuum): 4.2 min on 4 vCPUs (AMD EPYC 9R45).", "r²SCAN single point, 3 runs (spin-polarised): from 89 s (16 atoms, 968 k-points) to 7.9 min (48 atoms, 77 k-points, cell with vacuum) on 16 vCPUs (Intel Xeon), summing to 12 min.", "r²SCAN single point, 2 runs (spin-polarised): 6 s (16 atoms, 1,120 k-points) and 9 s (48 atoms, 70 k-points, cell with vacuum) on one H100 GPU.", "Together these used 8.3 vCPU-hours and 23 s of an H100.", "These runs were for 3 cuts of its faces together."]}}